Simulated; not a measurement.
{"formula": "SrIn2UCl8", "space_group": "Pmmm", "property": "effective masses", "method": {"name": "r²SCAN+rVV10 without spin–orbit coupling or phonons, as the bare bands' conductivity masses, averaged over each edge's carriers at 300 K", "program": "The DFT code and BoltzTraP2 26.3.1"}, "notes": ["A carrier's mass is the harmonic mean over directions.", "The distance to the next band is the least at one k-point, among the states within 0.1 eV of the edge.", "A density-of-states mass is that of one band with both spins which would hold as many carriers.", "The moments are held in their order, which a real crystal may have lost at 300 K. Another order, even of nearly the same energy, can halve or double a heavy mass.", "Values are capped at 50 mₑ. A heavier mass is only rough, and the interpolation's noise can make it far too light.", "In reality an actinide's 5f bands are much changed by spin–orbit coupling and by correlation, which are left out, so the figures for any edge that is made of them are only a rough guide.", "Coordinates of k are in the reciprocal axes of the conventional cell.", "The remaining notes are on the crystal's structure and ground state.", "A partly filled 5f shell has several states in r²SCAN, and a calculation can end in one that is up to 0.1 eV per atom above the lowest, with another gap and another ranking of the magnetic orders. In our tests against measurement, r²SCAN bound uranium's fluorides and chlorides too strongly, by 0.06 to 0.24 eV per atom, and most at its highest valences.", "The ground state's moments on uranium are the spins alone, without the orbital moments that spin–orbit coupling brings. The real moments on uranium, and their order, may be quite different, or they may vanish.", "r²SCAN puts the filled 5f levels of uranium too high and the empty ones too low, so the real gap may be much wider than r²SCAN's, as it was by 1.5 to 2 eV in our tests of three dioxides.", "With spin–orbit coupling a gap in r²SCAN+rVV10 is usually too narrow, so it needn't be nearer the real one than the gap without.", "r²SCAN+rVV10 can choose the wrong magnetic order, or give one to a crystal that really has none."], "caution": "Some of these results are doubtful; see the notes after them.", "structure": {"cell": {"a": 4.823, "b": 7.402, "c": 9.599}, "sites": [["Sr", "1a", 0, 0, 0], ["In", "2t", 0.5, 0.5, 0.2428], ["U", "1c", 0, 0, 0.5], ["Cl", "2o", 0.5, 0.2373, 0], ["Cl", "2p", 0.5, 0.2068, 0.5], ["Cl", "4u", 0, 0.2206, 0.2741]], "relaxed_in": "r²SCAN+rVV10", "starting_structure": "a calculated one from the Alexandria database"}, "values": {"electron_mass_mₑ": 9.5, "electron_masses_by_direction_mₑ": {"along a": 4.1, "along b": 16, "along c": "over 50"}, "electron_density_of_states_mass_mₑ": 5.8, "effective_density_of_conduction_states_at_300_K_per_cm3": 3.5e+20, "conduction_bottom_at": "zone-boundary point k = (0, 0.5, 0)", "distance_to_the_next_conduction_band_of_its_spin_eV": 0.0, "distance_to_the_conduction_bottom_of_the_other_spin_eV": 1.06, "hole_mass_mₑ": 1.6, "hole_masses_by_direction_mₑ": {"along a": 0.97, "along c": 1.5, "along b": 4.9}, "hole_density_of_states_mass_mₑ": 2.2, "effective_density_of_valence_states_at_300_K_per_cm3": 8.4e+19, "valence_top_at": "Γ", "distance_to_the_next_valence_band_of_its_spin_eV": 0.21, "distance_to_the_valence_top_of_the_other_spin_eV": 0.03}, "ground_state": {"method": "r²SCAN+rVV10", "program": "dft", "energy_above_hull_meV_per_atom": 79, "magnetic_order": "ferromagnetic"}, "notes_on_the_results": {"notes": ["Electrons, whose edge lies at the zone-boundary point k = (0, 0.5, 0): 4.06 mₑ along a, 15.9 along b and 130 along c, with a harmonic mean of 9.46. Their density-of-states mass, that of one band with both spins which would hold as many carriers as all their valleys do, is 5.79 mₑ. At the edge's own wavevector, the next band of its spin lies 0.19 eV higher. Among the states within 0.1 eV of the edge, that vertical distance falls to zero. The other spin's edge lies about 1.06 eV higher.", "The valence band comes within 0.02 eV of its top at the zone-boundary point k = (0, 0.5, 0) too.", "The gap of these bands, 0.40 eV, is well under HSE06's, 1.52, so their edges may be other states than the real ones, or have other shapes.", "The remaining notes are on the crystal's structure and ground state.", "The crystal's relaxation moved far from the starting structure.", "The crystal's relaxation began in space group P2/m with 12 atoms in the primitive cell, and ended within 0.03 Å of the higher symmetry of space group Pmmm.", "The crystal's strongest bonds, judged by their lengths, formed layers before its relaxation, and now form a three-dimensional network."], "on_the_method": {"known_error": "We have no test on magnets or on bands as narrow as its electrons', whose masses depend strongly on the functional, and whose real carriers often hop as small polarons."}}, "run_times": {"this_property": ["r²SCAN+rVV10 single point with band energies, 5 runs (12 atoms, 108 k-points, spin-polarised): from 21 s (bands at 320 k-points) to 47 s (bands at 276 k-points) on 16 vCPUs, summing to 2.7 min.", "BoltzTraP2, band interpolation and Boltzmann transport (12 atoms, 6 bands, 559 irreducible k-points): 4 s on 4 vCPUs (AMD EPYC).", "Together these used 44 vCPU-minutes."]}}